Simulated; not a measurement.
{"formula": "BaWF6", "space_group": "C2/m", "property": "electric field gradients and quadrupole couplings", "method": {"name": "r²SCAN+U (U = 3 eV on W)", "program": "dft", "known_error": "In our tests on 74 crystals, none a known magnet or with a U, 83 quadrupole couplings lay typically 10% from the measured ones, but small ones can be far off, and in four salts with nearly degenerate d orbitals Fe's Mössbauer splittings were mostly 1.6 to 3 times too large."}, "notes": ["The gradients are for atoms at rest. Vzz is the tensor's principal value of largest size. A coupling is the size of eQVzz/h, for the isotope's tabulated quadrupole moment Q (Stone, IAEA, INDC(NDS)-0833, 2021). A site's number counts its element's sites in the structure's order.", "Spin–orbit coupling is left out, which can move the gradients at and beside W. In our tests it moved some heavy elements' by next to nothing, and Bi's in Bi₂Se₃ by over half.", "We haven't compared a gradient at W with measurement, so the known error doesn't cover it.", "The gradients are those of the magnetic state, whose order, uneven filling of the orbitals or slight distortion can give a site a gradient or an asymmetry that the structure's symmetry forbids. Where it makes a site's atoms differ, the largest is given. An NQR line leaves out the hyperfine field of that order, which would split it.", "The remaining notes are on the crystal's structure and ground state.", "The gap in r²SCAN+U may be too narrow, but a U on Mo or W can also open a gap in a crystal that is really a metal.", "The magnetic orders were compared without spin–orbit coupling, which is strong on W, and can change which is lowest.", "r²SCAN+U can choose the wrong magnetic order, or give one to a crystal that really has none.", "With a U, an order of the d orbitals can distort a crystal far more than it really does."], "caution": "Some of these results are doubtful; see the notes after them.", "values": {"sites": {"Ba": {"Vzz_1e21_V_per_m2": -7.35, "asymmetry": 0.86, "Vzz_axis": "at 15° to its shortest bond (to F)", "isotope": "137Ba", "quadrupole_coupling_size_MHz": 41.9, "highest_NQR_line_MHz": 23.4}, "W": {"Vzz_1e21_V_per_m2": -25.0, "asymmetry": 0.26}, "F1": {"Vzz_1e21_V_per_m2": 9.07, "asymmetry": 0.42}, "F2": {"Vzz_1e21_V_per_m2": 7.43, "asymmetry": 0.9}}}, "structure": {"cell": {"a": 6.744, "b": 7.621, "c": 4.789, "beta": 101.02}, "sites": [["Ba", "2a", 0, 0, 0], ["W", "2d", 0, 0.5, 0.5], ["F", "4i", 0.2111, 0, 0.5643], ["F", "8j", 0.1077, 0.3231, 0.7836]], "relaxed_in": "r²SCAN+U (U = 3 eV on W)", "starting_structure": "a calculated one, made by putting other elements into a structure from the Materials Project or the Crystallography Open Database and relaxing it with the learned potential PET-OMat"}, "ground_state": {"method": "r²SCAN+U", "program": "dft", "energy_above_hull_meV_per_atom": 0, "magnetic_order": "ferromagnetic", "kind_of_order_is_decided_in_this_method": false}, "notes_on_the_results": {"notes": ["Where the asymmetry is near 1, Vzz's sign and axis say little.", "The remaining notes are on the crystal's structure and ground state.", "The crystal's relaxation began in space group R-3m with 8 atoms in the primitive cell, and didn't keep that symmetry.", "Learned potentials relaxed some other structures of this formula and put them higher, and DFT didn't calculate them, so one may still be lower.", "The lowest calculated mixture of competing phases rests on the fitted energy of W, with which that metal's compounds are usually off by 0.1 eV for each of its atoms, and seldom by over 0.3. Alloys and other metal-rich compounds of W are left out in r²SCAN+U, and one of them might lower the mixture.", "The magnetic order is undecided, since the lowest states are too close to rank with confidence.", "The gap depends on the order: in r²SCAN+U and on the same k-points, another state, with opposed spins and no net moment, has a gap that is 0.05 eV wider.", "The electrons with a U may settle in several states, and this is the lowest that a search found in this cell."]}, "run_times": {"this_property": ["r²SCAN+U single point with electric field gradients (8 atoms, 360 k-points, spin-polarised): 23 s on 16 vCPUs (AMD EPYC)."]}}